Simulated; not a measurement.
{"formula": "K2Zr(IO3)6", "space_group": "R-3", "property": "large polarons", "method": {"name": "r²SCAN, by Fröhlich's model and Feynman's solution of it, from the band masses, the Born charges and the vibrations at Γ", "program": "dft", "known_error": "In our tests on six simple semiconductors and halides, the electrons' coupling lay within 20% of the value that follows from measurements in five (listed by Devreese, arXiv:cond-mat/0004497) and was half of it in CuCl (whose measured phonon we took from memory), and holes, edges of d or f bands and compounds of Pb, Bi or Po weren't tested."}, "notes": ["Spin–orbit coupling is left out. Where an edge is made of the levels of I, other than s levels, it can change that carrier's mass severalfold, and the other values change with the mass.", "Masses are in electron masses, at the polar phonons' energy from each band edge, and α is the Fröhlich coupling. The model leaves out short-range forces, which can trap a carrier whatever its α.", "Here k is in the reciprocal vectors of the cell that is given.", "The remaining notes are on the crystal's structure and ground state.", "The gap in r²SCAN is typically 20 to 30% too narrow, by our tests."], "values": {"electron_frohlich_coupling": null, "electron_polaron_binding_meV": null, "electron_polaron_mass_m_e": null, "hole_frohlich_coupling": 7.32, "hole_polaron_binding_meV": null, "hole_polaron_mass_m_e": null, "mean_longitudinal_polar_phonon_meV": 43}, "structure": {"cell": {"a": 11.453, "c": 11.488}, "sites": [["K", "6c", 0, 0, 0.3277], ["Zr", "3a", 0, 0, 0], ["I", "18f", 0.0094, 0.3936, 0.7814], ["O", "18f", 0.0498, 0.5772, 0.3555], ["O", "18f", 0.0538, 0.1625, 0.1115], ["O", "18f", 0.0738, 0.552, 0.1166]], "relaxed_in": "r²SCAN", "starting_structure": "a calculated one from the Materials Cloud three-dimensional crystals database, as copied in the data set Massive Atomic Diversity"}, "ground_state": {"method": "r²SCAN", "program": "dft", "energy_above_hull_meV_per_atom": 0, "magnetic_order": "none"}, "notes_on_the_results": {"notes": ["ε∞ is 3.82 and ε₀ is 15.0, and 1/ε∞ − 1/ε₀, as a mean over directions, is 0.195. The longitudinal polar modes that screen most lie between 13 and 101 meV. One mean stands for them only roughly.", "Electrons, at the zone-boundary point k = (0, 1, 0.5): the conductivity mass is 2.3, and α uses ⟨√m⟩² = 3.5. Summed over the polar modes, α is 6.93, and with a mean phonon of 44 meV the length √(ħ/2mω) is 5.0 Å. The polaron is bound by 352 meV, and its mass is 33. By direction and band, the masses run from about 1.2 to 18 or more, so one mass stands for them only roughly. The polaron's binding and mass are unsure, since so strongly coupled a carrier may well trap itself and hop, which a large polaron's model doesn't describe. None of these numbers for the electrons counts as a value, since in some directions their band turns back short of the energy at which its mass is fitted, so that the fitted masses jump from one direction to the next.", "Holes, at Γ: the conductivity mass is 3.7, and α uses ⟨√m⟩² = 3.9. Summed over the polar modes, α is 7.32, and with a mean phonon of 44 meV the length √(ħ/2mω) is 4.7 Å. The polaron is bound by 378 meV, and its mass is 86. With the band's anisotropy, the coupling adds to the polaron's mass, to first order, as α = 8.45 would in a round band. By direction and band, the masses run from about 1.8 to 5.9 or more, so one mass stands for them only roughly. The polaron's binding and mass count as no value, since so strongly coupled a carrier may well trap itself and hop, which a large polaron's model doesn't describe.", "Each band within 0.12 eV of an edge is calculated out to 0.4 Å⁻¹ from it, and interpolated smoothly between the calculated directions. The conductivity mass is from the carriers' mean squared speed in those bands, by Boltzmann's weights. Their kT is set to two fifths of the phonons' energy, so that a parabolic band's current would be carried at that energy.", "For the coupling and the range of masses, a band is taken as a parabola in each direction, which understates α and the polaron's mass where it flattens further out. Where it doesn't reach the phonons' energy, the parabola is fitted where it comes nearest to that, and is rough. In the coupling, a split-off band counts by its Boltzmann factor at 300 K, or is left out if it's over 0.04 eV away and flat in some direction. A polaron's mass is the conductivity mass times the factor that Feynman's whole solution gives for the ellipsoid that best fits its band."]}, "run_times": {"this_property": ["r²SCAN DFPT Γ-point phonons, permittivity and Born charges with their ground state (27 atoms, 3×3×3 k-mesh, further k-points of its own for the field's response): 70 s on 16 vCPUs (Intel Xeon).", "r²SCAN single point with band energies, 2 runs (27 atoms, 3×3×3 k-mesh, bands at 77 k-points): 14 to 34 s each on 16 vCPUs.", "Together these used 31 vCPU-minutes."]}}